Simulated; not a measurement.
{"material": "amorphous SiO₂/largely crystalline HfO₂ with an oxide layer of 50% Na and 50% Nb", "family": "dipole layers between amorphous silica and largely crystalline hafnia", "design": {"dopant": "Na", "codopant": "Nb", "share": 50}, "added_cations_1e14_per_cm2": {"Na": 3.63, "Nb": 3.63}, "method": "Learned potentials made this structure. NEP89 quenched the two films, and PET-MAD relaxed them, and then, with every mass set to 25 u, melted the middle of the stack at 5000 K, held it at 3200 K for 4.5 ps, cooled it to 1400 K in 9 ps and then to 100 K, and relaxed it. r²SCAN at 500 eV (PAW, Γ point, dipole correction) then relaxed it for up to 12 steps, towards 0.12 eV/Å. Atoms tagged 0 stayed where the potentials put them, and those tagged 2 moved as one body. The undoped stacks' and crystalline oxides' values were calculated beforehand in the DFT code, with the same PAW files. A threshold shift is the vacuum step of a blank, which is the same stack with a layer of HfO₂, less this stack's.", "check_against_measurements": "This method missed its check: for six elements, differences between mean shifts were 0.32 V off, where 0.25 was allowed and predicting no change gives 0.44. That supports a large change's direction, and not its size. The other quantities are unchecked. No measured shift was compared for Na. No measured shift was compared for Nb.", "limits": "There is no silicon channel, gate metal or fixed charge, and the layer was put at the interface by hand. The potentials have no explicit long-range electrostatics. PET-MAD's energies favour large dipoles more than r²SCAN's do, so it probably exaggerates differences between layers. The slab's free faces can set its gap. The melt's height is fixed by an assumed volume for each oxide, which the added thickness mostly repeats.", "note": "This is one small glass. Its step scatters from glass to glass by 0.6 to 1.2 V, depending on the layer, so only the mean of many is a prediction. A state's shares are as the DFT code divides it among the atoms, and another division would give other shares.", "zero_of_the_shifts": "The blank only adds HfO₂ to HfO₂, which should shift nothing, yet its vacuum step lies 0.26 ± 0.05 V from that of the stack with no layer, for an unknown cause. So the zero of these shifts is unsure by about that much, and those from the blank were mostly more negative than the measured ones.", "threshold_shift_of_all_cells_V": {"mean": -1.181, "standard_error": 0.086, "cells": 126, "mean_from_the_stack_with_no_layer": -0.92}, "r2SCAN": {"vacuum_step_hafnia_less_silica_eV": 3.025, "slab_gap_eV": 1.362, "highest_filled_state_shares": {"O": 0.95, "Si": 0.0, "Hf": 0.05, "Nb": 0.0, "Na": 0.0}, "lowest_empty_state_shares": {"O": 0.67, "Si": 0.29, "Hf": 0.0, "Nb": 0.0, "Na": 0.04}, "threshold_shift_V": -4.714, "largest_force_left_eV_per_angstrom": 0.116, "dopants": {"Na": {"effective_coordination_number": 4.11, "oxygen_bond_angstrom": 2.337, "share_of_its_oxygens_on_Si": 0.65, "share_of_its_oxygens_on_Hf": 0.12}, "Nb": {"effective_coordination_number": 4.18, "oxygen_bond_angstrom": 1.885, "share_of_its_oxygens_on_Si": 0.24, "share_of_its_oxygens_on_Hf": 0.47}}, "Si_O_Si_bridges": 46, "oxygens_on_one_Si": 4, "O_O_bonds": 0}, "structure_from_the_learned_potentials": {"cell_angstrom": [10.5, 10.5, 29.0], "elements": "O O O O O O O O O Si O O Si Si O Si Si Si O O O O O O O Si O O O O O Si O O O O O O O O O O Si Si Si O Si O O O Si O O O Si Si O O Si Si Si O Si O Si Si O O Si O Si Si O Hf O O O O O O O Hf Hf O O O Hf Hf O Hf O O O Hf Hf O Hf O O O Hf O O O O O O Hf O O O O Hf O O Hf O Hf Hf O O O O Hf O Hf O O O O O Hf O Hf Hf O Hf Hf O Hf O Hf O O Nb Na O O Na O O Nb Nb O Na O O O O Nb O O O Na", "tags": "10010001001010111010110111011000110111100011001000000010111011111011000022212112122111212112221111111212121121222111112212211211122222122122212211111111111111111111", "positions_angstrom": [[2.378, 2.48, 10.474], [7.977, 2.748, 6.901], [0.426, 9.484, 7.483], [3.034, 9.016, 12.893], [2.584, 2.646, 5.773], [4.185, 0.449, 6.234], [9.515, 9.741, 5.296], [1.531, 5.64, 9.859], [2.039, 4.202, 7.8], [7.746, 1.691, 8.096], [0.468, 9.705, 12.299], [6.371, 1.012, 7.64], [2.477, 1.181, 9.536], [0.568, 9.525, 5.857], [9.347, 1.691, 19.38], [5.326, 5.096, 9.659], [1.381, 6.695, 11.079], [9.56, 9.828, 8.271], [6.325, 10.353, 10.389], [1.297, 8.131, 5.359], [8.646, 5.815, 10.252], [3.907, 0.467, 9.711], [8.597, 4.931, 5.659], [7.762, 6.629, 12.472], [7.526, 2.134, 9.646], [2.392, 2.493, 12.159], [0.085, 3.268, 6.271], [9.225, 4.379, 12.614], [5.817, 6.271, 10.648], [8.351, 9.051, 7.515], [9.152, 0.88, 8.101], [5.559, 10.349, 6.892], [3.834, 3.041, 12.722], [1.361, 8.165, 10.334], [2.138, 6.81, 7.535], [1.275, 0.211, 10.006], [9.634, 9.371, 9.821], [6.148, 2.102, 11.919], [6.173, 2.921, 15.822], [9.245, 4.48, 8.243], [2.243, 1.184, 7.926], [7.773, 6.522, 7.61], [9.044, 5.777, 11.867], [3.855, 7.922, 12.064], [9.147, 3.828, 6.735], [1.614, 5.299, 5.476], [5.211, 3.437, 11.985], [8.038, 7.598, 5.274], [1.598, 0.23, 5.524], [6.657, 4.666, 8.87], [1.607, 3.85, 6.281], [4.051, 5.562, 8.793], [10.165, 6.702, 6.639], [6.602, 9.758, 5.753], [7.077, 1.202, 10.925], [1.216, 6.734, 6.2], [1.112, 3.269, 12.634], [5.172, 7.366, 12.824], [4.991, 9.768, 9.732], [2.69, 1.112, 6.356], [6.204, 6.252, 12.248], [2.811, 6.68, 11.838], [0.496, 9.488, 10.699], [4.303, 8.571, 10.582], [1.844, 10.072, 13.235], [8.066, 5.465, 8.791], [4.829, 3.803, 10.464], [8.426, 0.707, 11.616], [8.619, 6.443, 6.238], [5.19, 9.317, 8.124], [2.451, 5.576, 8.548], [8.099, 9.102, 5.904], [5.562, 4.013, 21.909], [4.093, 7.514, 23.296], [2.797, 2.267, 23.671], [1.168, 2.499, 15.382], [5.239, 9.263, 23.722], [6.929, 5.804, 20.09], [1.709, 5.813, 20.141], [8.092, 4.015, 21.719], [8.952, 3.518, 15.55], [6.679, 5.763, 22.2], [1.428, 2.266, 22.196], [4.377, 3.015, 18.747], [6.356, 8.334, 15.607], [0.653, 5.187, 14.849], [1.43, 9.265, 22.194], [8.21, 7.62, 15.771], [10.49, 2.263, 23.723], [2.124, 0.517, 19.42], [7.549, 5.817, 15.205], [2.798, 9.268, 23.669], [2.796, 5.77, 23.67], [4.093, 0.513, 23.299], [9.03, 3.556, 19.694], [1.497, 9.157, 20.008], [5.775, 4.347, 19.224], [1.107, 10.32, 17.584], [2.249, 4.785, 17.339], [1.489, 10.163, 14.758], [5.236, 7.176, 16.766], [2.843, 7.515, 21.712], [8.903, 9.513, 18.634], [5.237, 5.763, 23.722], [3.965, 0.123, 18.976], [8.047, 5.766, 23.675], [6.836, 2.488, 20.089], [4.734, 1.37, 17.727], [0.312, 4.016, 21.91], [2.362, 1.954, 17.806], [0.314, 7.516, 21.909], [10.491, 9.265, 23.722], [9.343, 7.515, 23.302], [0.177, 4.103, 18.961], [1.659, 2.29, 20.167], [1.726, 6.321, 16.356], [3.508, 6.886, 15.765], [0.135, 8.455, 18.338], [4.091, 4.013, 23.3], [8.093, 0.515, 21.717], [6.824, 9.272, 20.143], [8.049, 2.267, 23.677], [8.094, 7.514, 21.717], [2.227, 4.074, 19.204], [7.188, 0.616, 14.256], [6.68, 2.265, 22.202], [4.639, 7.865, 18.458], [7.77, 3.956, 18.125], [6.616, 0.826, 17.859], [2.842, 0.516, 21.713], [5.564, 0.515, 21.91], [9.345, 0.514, 23.3], [0.314, 0.515, 21.906], [1.428, 5.767, 22.196], [3.134, 7.212, 19.629], [5.239, 2.264, 23.726], [6.68, 9.265, 22.199], [7.735, 0.507, 19.489], [5.566, 7.514, 21.908], [9.342, 4.014, 23.303], [8.048, 9.268, 23.674], [7.841, 7.608, 19.511], [2.84, 4.015, 21.715], [10.49, 5.765, 23.724], [8.707, 0.122, 13.535], [2.572, 8.812, 8.474], [2.43, 0.939, 12.597], [5.9, 4.707, 12.717], [8.079, 1.364, 16.279], [3.768, 0.838, 15.957], [5.713, 5.208, 17.283], [10.418, 3.603, 14.373], [1.906, 0.998, 16.259], [10.245, 7.501, 16.551], [5.161, 1.436, 14.337], [8.976, 8.993, 14.408], [9.804, 1.51, 13.951], [0.008, 6.557, 11.894], [1.934, 7.466, 18.02], [7.224, 4.297, 16.31], [9.708, 7.111, 19.404], [7.444, 7.232, 17.598], [4.107, 5.43, 19.585], [9.831, 2.671, 11.247]]}, "structure_after_r2SCAN": {"cell_angstrom": [10.5, 10.5, 29.0], "elements": "O O O O O O O O O Si O O Si Si O Si Si Si O O O O O O O Si O O O O O Si O O O O O O O O O O Si Si Si O Si O O O Si O O O Si Si O O Si Si Si O Si O Si Si O O Si O Si Si O Hf O O O O O O O Hf Hf O O O Hf Hf O Hf O O O Hf Hf O Hf O O O Hf O O O O O O Hf O O O O Hf O O Hf O Hf Hf O O O O Hf O Hf O O O O O Hf O Hf Hf O Hf Hf O Hf O Hf O O Nb Na O O Na O O Nb Nb O Na O O O O Nb O O O Na", "tags": "10010001001010111010110111011000110111100011001000000010111011111011000022212112122111212112221111111212121121222111112212211211122222122122212211111111111111111111", "positions_angstrom": [[2.433, 2.564, 10.414], [7.977, 2.748, 6.901], [0.426, 9.484, 7.483], [3.075, 9.2, 12.832], [2.584, 2.646, 5.773], [4.185, 0.449, 6.234], [9.515, 9.741, 5.296], [1.553, 5.709, 9.862], [2.039, 4.202, 7.8], [7.746, 1.691, 8.096], [0.499, 9.753, 12.279], [6.371, 1.012, 7.64], [2.449, 1.22, 9.553], [0.568, 9.525, 5.857], [9.222, 2.171, 19.269], [5.334, 5.121, 9.674], [1.392, 6.785, 11.071], [9.56, 9.828, 8.271], [6.286, 10.418, 10.379], [1.297, 8.131, 5.359], [8.661, 5.892, 10.203], [3.839, 0.423, 9.692], [8.597, 4.931, 5.659], [7.763, 6.778, 12.373], [7.509, 2.154, 9.624], [2.409, 2.662, 12.123], [0.085, 3.268, 6.271], [9.225, 4.524, 12.564], [5.819, 6.32, 10.624], [8.351, 9.051, 7.515], [9.152, 0.88, 8.101], [5.559, 10.349, 6.892], [3.877, 3.082, 12.729], [1.402, 8.248, 10.295], [2.138, 6.81, 7.535], [1.183, 0.31, 9.971], [9.632, 9.355, 9.81], [6.196, 2.162, 11.934], [6.197, 3.334, 15.577], [9.245, 4.48, 8.243], [2.243, 1.184, 7.926], [7.773, 6.522, 7.61], [9.046, 5.911, 11.824], [3.846, 8.013, 12.096], [9.147, 3.828, 6.735], [1.614, 5.299, 5.476], [5.256, 3.492, 12.026], [8.038, 7.598, 5.274], [1.598, 0.23, 5.524], [6.657, 4.666, 8.87], [1.607, 3.85, 6.281], [4.051, 5.562, 8.793], [10.165, 6.702, 6.639], [6.602, 9.758, 5.753], [7.074, 1.244, 10.926], [1.216, 6.734, 6.2], [1.228, 3.605, 12.518], [5.174, 7.438, 12.812], [4.974, 9.779, 9.742], [2.69, 1.112, 6.356], [6.216, 6.341, 12.229], [2.788, 6.784, 11.881], [0.495, 9.541, 10.692], [4.314, 8.568, 10.57], [1.846, 10.224, 13.205], [8.066, 5.465, 8.791], [4.868, 3.835, 10.493], [8.41, 0.713, 11.595], [8.619, 6.443, 6.238], [5.19, 9.317, 8.124], [2.451, 5.576, 8.548], [8.099, 9.102, 5.904], [5.403, 4.51, 21.807], [3.934, 8.011, 23.195], [2.638, 2.764, 23.57], [1.175, 2.779, 15.277], [5.08, 9.761, 23.62], [6.763, 6.271, 19.968], [1.589, 6.333, 20.024], [7.933, 4.512, 21.617], [8.98, 3.83, 15.478], [6.52, 6.261, 22.098], [1.269, 2.764, 22.095], [4.226, 3.45, 18.706], [6.299, 8.669, 15.43], [0.624, 5.536, 14.737], [1.27, 9.763, 22.092], [8.151, 7.961, 15.726], [10.331, 2.761, 23.621], [1.933, 0.982, 19.384], [7.598, 6.16, 15.059], [2.639, 9.766, 23.567], [2.637, 6.267, 23.569], [3.933, 1.011, 23.197], [8.93, 4.043, 19.613], [1.291, 9.621, 19.913], [5.652, 4.768, 19.13], [0.924, 10.725, 17.485], [2.171, 5.217, 17.268], [1.495, 10.351, 14.719], [5.131, 7.574, 16.639], [2.683, 8.013, 21.61], [8.761, 9.952, 18.497], [5.078, 6.26, 23.62], [3.786, 0.508, 19.043], [7.888, 6.264, 23.574], [6.69, 2.96, 19.984], [4.55, 1.73, 17.785], [0.153, 4.513, 21.808], [2.308, 2.277, 17.709], [0.154, 8.013, 21.807], [10.332, 9.762, 23.62], [9.184, 8.012, 23.2], [0.054, 4.595, 18.854], [1.509, 2.785, 20.054], [1.625, 6.742, 16.295], [3.392, 7.312, 15.639], [0.008, 8.855, 18.305], [3.932, 4.51, 23.198], [7.934, 1.012, 21.616], [6.68, 9.753, 20.036], [7.89, 2.764, 23.575], [7.935, 8.011, 21.616], [2.107, 4.576, 19.163], [7.383, 0.968, 14.4], [6.521, 2.763, 22.1], [4.55, 8.313, 18.303], [7.671, 4.363, 18.009], [6.464, 1.285, 17.802], [2.683, 1.013, 21.611], [5.405, 1.013, 21.808], [9.186, 1.011, 23.199], [0.155, 1.012, 21.804], [1.269, 6.264, 22.094], [3.052, 7.686, 19.537], [5.08, 2.761, 23.625], [6.521, 9.762, 22.097], [7.62, 0.965, 19.417], [5.407, 8.011, 21.807], [9.183, 4.512, 23.202], [7.889, 9.765, 23.573], [7.672, 8.067, 19.423], [2.681, 4.513, 21.614], [10.331, 6.263, 23.622], [8.793, 0.39, 13.548], [2.618, 8.831, 8.493], [2.327, 1.094, 12.496], [5.948, 4.792, 12.698], [8.128, 1.816, 16.416], [3.73, 1.069, 15.975], [5.595, 5.576, 17.107], [10.423, 3.911, 14.346], [1.858, 1.275, 16.199], [10.147, 7.849, 16.509], [5.295, 1.476, 14.512], [9.054, 9.238, 14.322], [9.948, 1.812, 13.658], [-0.015, 6.718, 11.823], [1.848, 7.939, 17.923], [7.133, 4.71, 16.206], [9.527, 7.535, 19.331], [7.307, 7.585, 17.493], [3.995, 5.9, 19.465], [9.902, 2.684, 11.467]]}, "run_times": ["melt and quench of 2 cells with the learned potential PET-MAD, 64 runs (164 atoms): 2,143 to 8,063 s each on 4 vCPUs (AMD EPYC, Intel Xeon).", "r²SCAN relaxation, 127 runs (164 atoms): 98 to 1,112 s each on 16 vCPUs (AMD EPYC, Intel Xeon).", "HSE06 single point, 3 runs (164 atoms): 463 to 929 s each on 16 vCPUs (AMD EPYC, Intel Xeon)."]}